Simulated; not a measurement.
{"formula": "Sr3In2Ge3O12", "space_group": "Ia-3d", "property": "band gap under pressure", "method": {"name": "r²SCAN, from cells of slightly less and more volume with the shape and atoms relaxed, at 0 K", "program": "dft", "known_error": "In our tests of r²SCAN on nine mostly stiff crystals without moments, the gap's dE/d ln V was on average 1.0 eV from the measured one and its dE/dP 7 meV per GPa, though a soft crystal's error per GPa can be many times that."}, "notes": ["The remaining notes are on the crystal's structure and ground state.", "The gap in r²SCAN is typically 20 to 30% too narrow, by our tests."], "structure": {"cell": {"a": 12.9}, "sites": [["Sr", "24c", 0.125, 0, 0.25], ["In", "16a", 0, 0, 0], ["Ge", "24d", 0.375, 0, 0.25], ["O", "96h", 0.0386, 0.0508, 0.656]], "relaxed_in": "r²SCAN", "starting_structure": "a guess, made by putting other elements into another crystal's structure, and relaxing or resizing it with learned potentials"}, "values": {"gap_slope_with_pressure_meV_per_GPa": 50.6, "gap_slope_with_log_volume_eV": -6.38, "least_direct_gap_slope_with_log_volume_eV": -6.38, "hydrostatic_bulk_modulus_GPa": 126}, "ground_state": {"method": "r²SCAN", "program": "dft", "energy_above_hull_meV_per_atom": 0, "band_gap_eV": 3.38, "magnetic_order": "none"}, "notes_on_the_results": {"notes": ["With 2% less and more volume (steps of 0.02 in ln V), and the shape and atoms relaxed, the pressure changes by +2.64 and −2.40 GPa, which is a bulk modulus of 126 GPa.", "The r²SCAN gap changes by +127 meV when squeezed and by −128 meV when stretched, so dE/d ln V is −6.38 eV and dE/dP is 50.6 meV per GPa.", "The gap stays direct, so the least direct gap has nearly the same slope."]}, "run_times": {"this_property": ["r²SCAN relaxation in a fixed cell, 3 runs (80 atoms, 32 k-points): from 27 s (1 step) to 41 s (4 steps) on 16 vCPUs (Intel Xeon), summing to 1.8 min.", "r²SCAN single point with band energies, 3 runs (80 atoms, 2×2×2 k-mesh, bands at 16 k-points): 28 to 47 s each on 16 vCPUs (Intel Xeon), summing to 1.8 min.", "Together these used 58 vCPU-minutes."]}}